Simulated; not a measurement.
{"formula": "ZrMn4Al", "space_group": "F-43m", "property": "magnetic ordering temperature, exchange couplings and magnons", "method": {"name": "r²SCAN linear response, with a classical Monte Carlo", "program": "The DFT code and UppASD 6.0.2"}, "notes": ["The spins are turned slightly, with all the electrons free to relax, and the energy is mapped on E = −Σ J e·e over pairs of unit vectors, so a positive J favours parallel spins.", "The model leaves out anisotropy, which can hold a collinear order against a small gain.", "The Curie–Weiss temperature is much rougher than an ordering temperature, and can have the wrong sign where couplings compete.", "A coupling's neighbours are the number of such pairs that an atom of its first site has, on average.", "The remaining notes are on the crystal's structure and ground state.", "r²SCAN can give a metal moments that are too large, or that the real one lacks, and can choose the wrong order."], "caution": "Some of these results are doubtful; see the notes after them.", "values": {"neel_temperature_K": null, "mean_field_temperature_K": null, "curie_weiss_temperature_K": -1560, "model_keeps_the_order": false, "magnon_bandwidth_meV": null, "mean_spins_with_what_they_induce_μB": {"Mn": 2.59}, "chief_couplings": [{"pair": "Mn–Mn", "distance_Å": 2.48, "neighbours": 3, "spins": "67% opposed", "J_meV": -118.7}, {"pair": "Mn–Mn", "distance_Å": 2.54, "neighbours": 1, "spins": "parallel", "J_meV": -74.9}, {"pair": "Mn–Mn", "distance_Å": 2.54, "neighbours": 2, "spins": "parallel", "J_meV": 10.5}, {"pair": "Mn–Mn", "distance_Å": 4.34, "neighbours": 4, "spins": "opposed", "J_meV": -9.5}, {"pair": "Mn–Mn", "distance_Å": 4.34, "neighbours": 8, "spins": "half opposed", "J_meV": 0.9}, {"pair": "Mn–Mn", "distance_Å": 5.01, "neighbours": 10, "spins": "80% opposed", "J_meV": -9.5}, {"pair": "Mn–Mn", "distance_Å": 5.01, "neighbours": 2, "spins": "parallel", "J_meV": 6.1}, {"pair": "Mn–Mn", "distance_Å": 5.62, "neighbours": 4, "spins": "half opposed", "J_meV": 6.7}, {"pair": "Mn–Mn", "distance_Å": 5.62, "neighbours": 2, "spins": "opposed", "J_meV": 1.1}, {"pair": "Mn–Mn", "distance_Å": 6.66, "neighbours": 8, "spins": "opposed", "J_meV": 3.4}, {"pair": "Mn–Mn", "distance_Å": 6.66, "neighbours": 4, "spins": "parallel", "J_meV": -0.2}, {"pair": "Mn–Mn", "distance_Å": 7.49, "neighbours": 1, "spins": "parallel", "J_meV": 23.4}, {"pair": "Mn–Mn", "distance_Å": 7.49, "neighbours": 2, "spins": "parallel", "J_meV": 5.8}]}, "structure": {"cell": {"a": 7.09}, "sites": [["Zr", "4a", 0, 0, 0], ["Mn", "16e", 0.6235, 0.6235, 0.6235], ["Al", "4c", 0.25, 0.25, 0.25]], "relaxed_in": "r²SCAN", "starting_structure": "a calculated one from the Alexandria database"}, "ground_state": {"method": "r²SCAN", "program": "dft", "energy_above_hull_meV_per_atom": 82, "magnetic_order": "antiferromagnetic"}, "notes_on_the_results": {"notes": ["In this calculation it is a metal.", "All of one atom's couplings add up to: Mn +141 meV. In such a sum each counts as positive where it favours this order. The model fades them out between 12 and 24 Å, and each sum is of the faded ones, though the chief couplings are given whole. Pairs that the crystal's symmetry relates have different couplings in this order, which no Heisenberg model on a rigid lattice would give. One cause may be that the order strains the cell, so that the pairs' lengths differ from those listed by up to 0.06 Å. The couplings are therefore averaged, and then add up to: Mn +111 meV. In the model, parallel spins lie 258 meV per spin above this order, with the structure held.", "Cooled in UppASD, the model ends in another collinear order, 43 meV per spin below this order. That gain is 43.4% of the cooled state's energy. In that state the Mn–Mn pairs at 2.48 Å that are opposed in this order have a mean cosine of −0.50, and the Mn–Mn pairs at 2.48 Å that are parallel in this order have a mean cosine of 0.00. That is for the averaged couplings. With those that were calculated, a small turn lowers this order's energy markedly, so a canted state or another order may lie lower.", "In a classical Monte Carlo (UppASD) the cooled state orders at 265 K, against 760 K in mean field. Since that state isn't the collinear order that was calculated, neither of its temperatures is given as a value. Couplings from small turns may not hold so far from the calculated order, so they suggest only that turning some spins would lower it.", "The response is on a k-mesh of 500 points, with a smearing of 0.1 eV.", "A metal's distant couplings converge slowly. In our test on 142 metals of up to 16 atoms, by the force theorem, a k-mesh 1.5 times as fine, with the couplings faded out by 36 Å, changed the mean-field temperature by a median 1%. It changed those stiffnesses and magnon speeds that we would give as values by a median 3%, and one in ten by over 14%, and it reversed the order's stability against small turns in 9 of the metals.", "The remaining notes are on the crystal's structure and ground state.", "In its magnetic order, a distortion strains the crystal by up to 1.3% and shifts atoms by up to 0.04 Å, which is averaged out in the structure that is given."]}, "run_times": {"this_property": ["r²SCAN single point (12 atoms, 96 k-points, spin-polarised, light settings): 15 s on 4 vCPUs (AMD EPYC).", "r²SCAN single point with exchange couplings (12 atoms, 500 k-points, spin-polarised): 39 min on 16 vCPUs (Intel Xeon).", "UppASD, classical Heisenberg Monte Carlo temperature scan with the model's ground state (8 spins and 10,368 couplings per cell, supercells of some thousands of spins): 9.5 min on 4 vCPUs (AMD EPYC).", "Together these used 11 vCPU-hours."]}}